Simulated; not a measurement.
{"formula": "SrLaMnNbO6", "space_group": "Pc", "property": "dielectric response", "method": {"name": "r²SCAN+U (U = 1.7 eV on Mn) finite displacements for the vibrations and the Born charges, by forces and Berry phases, and HSE06 perturbation theory for the electronic permittivity, at 0 K, in its magnetic order and averaged over that order's domains", "program": "dft", "known_error": "In our tests of this method on magnetic insulators in which HSE06 gave a value, most of them with a U, the electronic permittivity was typically 5% from the measured one (12 crystals, whose mean errors reached 10%), and the static one typically 7% (15, many measured at room temperature, whose mean errors reached 21%)."}, "notes": ["Perturbation theory here doesn't take r²SCAN with spin, so the electronic permittivity is HSE06's, on the same structure.", "The indices and the reflectance, at normal incidence, hold well below the gap and above the vibrations, and the polarisability is by Clausius and Mossotti's relation. A single permittivity is a mean over directions, and the single index and the reflectance follow from the mean electronic permittivity. The principal indices are listed lowest first, and the birefringence is their spread.", "Tensors have x along a and y in the plane of a and b, and a Born tensor is that of the atom at its site's listed position, with a row for each direction of the field. An element's sites are numbered in the structure's order.", "The listed frequencies are harmonic, at Γ and transverse, with each degenerate set given once. Stability away from Γ wasn't calculated.", "The static permittivity is for a cell that keeps its shape, so it leaves out any part from a piezoelectric strain.", "The remaining notes are on the crystal's structure and ground state.", "In our tests on oxides of divalent Mn or Ni, the gap in r²SCAN with a U was mostly too narrow, by up to 1.8 eV.", "r²SCAN+U can choose the wrong magnetic order, or give one to a crystal that really has none."], "structure": {"cell": {"a": 5.677, "b": 5.791, "c": 9.856, "beta": 125.14}, "sites": [["Sr", "2a", 0, 0.213, 0], ["La", "2a", 0.4795, 0.298, 0.4974], ["Mn", "2a", 0.2411, 0.2454, 0.7497], ["Nb", "2a", 0.7423, 0.2465, 0.2502], ["O", "2a", 0.0763, 0.0562, 0.2983], ["O", "2a", 0.4302, 0.4509, 0.2134], ["O", "2a", 0.5091, 0.0391, 0.7026], ["O", "2a", 0.5792, 0.2791, 0.0122], ["O", "2a", 0.8869, 0.2251, 0.4903], ["O", "2a", 0.994, 0.4798, 0.7977]], "relaxed_in": "r²SCAN+U (U = 1.7 eV on Mn)", "starting_structure": "a calculated one from the Materials Project"}, "values": {"static_permittivity": 30.9, "electronic_permittivity": 4.45, "ionic_permittivity": 26.4, "refractive_index": 2.11, "principal_refractive_indices": [2.096, 2.11, 2.12], "birefringence": 0.024, "reflectance_below_the_gap": 0.127, "electronic_polarisability_Å3_per_formula_unit": 16.9, "static_permittivity_tensor": [[30.0, 0, 0.2], [0, 30.1, 0], [0.2, 0, 32.5]], "electronic_permittivity_tensor": [[4.48, 0, 0.04], [0, 4.45, 0], [0.04, 0, 4.41]], "born_charges_e": [{"site": "Sr", "mean": 2.52, "tensor": [[2.58, 0.14, 0.06], [0.09, 2.52, 0.04], [-0.06, 0.1, 2.46]]}, {"site": "La", "mean": 4.25, "tensor": [[4.43, 0.28, 0.27], [0.32, 4.21, 0], [-0.09, 0.28, 4.11]]}, {"site": "Mn", "mean": 2.75, "tensor": [[2.72, 0.2, -0.28], [-0.15, 2.8, 0.06], [0.23, 0.11, 2.73]]}, {"site": "Nb", "mean": 6.59, "tensor": [[6.63, 0.11, -0.06], [0.28, 6.54, -0.25], [0.3, 0.02, 6.6]]}, {"site": "O1", "mean": -2.68, "tensor": [[-3.32, 0.73, -0.49], [0.75, -2.63, -0.05], [-0.57, -0.1, -2.08]]}, {"site": "O2", "mean": -2.64, "tensor": [[-3.15, 0.93, 0.03], [0.85, -2.71, 0.32], [-0.04, 0.28, -2.06]]}, {"site": "O3", "mean": -2.74, "tensor": [[-2.48, 0.83, -0.08], [0.88, -3.61, 0.69], [-0.1, 0.71, -2.11]]}, {"site": "O4", "mean": -2.67, "tensor": [[-1.9, 0.07, 0.36], [0.13, -2.24, 0.29], [0.31, 0.33, -3.86]]}, {"site": "O5", "mean": -2.72, "tensor": [[-2.74, 0.18, 0.62], [0.2, -1.72, 0.15], [0.54, 0.08, -3.7]]}, {"site": "O6", "mean": -2.67, "tensor": [[-2.77, 0.87, -0.42], [0.9, -3.15, 0.13], [-0.51, 0.17, -2.09]]}], "infrared_active_frequencies_cm-1": [82, 87, 94, 105, 113, 115, 126, 136, 139, 143, 143, 150, 157, 158, 163, 165, 181, 184, 194, 197, 205, 207, 216, 220, 233, 252, 263, 264, 269, 274, 284, 295, 316, 316, 323, 329, 355, 372, 380, 403, 412, 415, 420, 430, 465, 493, 496, 502, 504, 508, 525, 527, 533, 551, 641, 719, 731], "permittivity_that_each_adds": [0.11, 0.25, 0.0, 0.5, 1.38, 0.36, 1.59, 0.87, 0.04, 1.61, 0.57, 0.96, 0.71, 1.9, 0.7, 0.01, 0.67, 0.27, 1.04, 2.82, 0.52, 1.68, 0.76, 0.97, 0.05, 0.01, 0.01, 0.1, 0.05, 0.0, 0.1, 0.06, 0.62, 1.13, 0.93, 1.47, 0.11, 0.06, 0.06, 0.0, 0.03, 0.01, 0.02, 0.01, 0.0, 0.06, 0.03, 0.24, 0.03, 0.18, 0.06, 0.35, 0.36, 0.01, 0.0, 0.0, 0.0], "other_optical_frequencies_cm-1": [], "highest_polar_longitudinal_frequency_cm-1": 734}, "ground_state": {"method": "r²SCAN+U", "program": "dft", "energy_above_hull_meV_per_atom": 0, "magnetic_order": "antiferromagnetic"}, "notes_on_the_results": {"notes": ["Of the 26.4 that the ions add to the mean permittivity, 2.82 comes from the vibration at 197 cm⁻¹ (kinetic energy 59% Mn and 35% O). The lowest vibration that adds 0.1 or more is at 82 cm⁻¹ (42% La, 26% Sr, 21% Nb and 12% O), and adds 0.11. The polar vibrations' mean frequency, weighted by what each adds and taken over inverse squares, is 169 cm⁻¹.", "The lowest optical vibration's kinetic energy is 42% La, 26% Sr, 21% Nb and 12% O, and the highest one's 100% O.", "For comparison, the crystal was relaxed again and calculated wholly in PBEsol, with a U of 3.9 eV on Mn. Its volume there is 1.3% smaller. Its gap on the k-mesh is then 2.48 eV. That gives a mean electronic permittivity of 5.16 and a static one of 31.6, with the lowest vibration at 80 cm⁻¹. That relaxation, and any run in PBEsol with phonons or Berry phases, count in this record's times, but not in its values."]}, "run_times": {"this_property": ["r²SCAN+U finite-difference Γ-point phonons with their ground state (40 atoms, 32 k-points, spin-polarised): 2.0 h on 16 vCPUs (AMD EPYC).", "r²SCAN+U single point with Berry-phase polarisation, 121 runs (40 atoms, 45 k-points, spin-polarised): 43 to 83 s each on 16 vCPUs (AMD EPYC), summing to 2.2 h.", "HSE06 single point (40 atoms, 9 k-points, spin-polarised): 89 s on 16 vCPUs (AMD EPYC).", "HSE06 DFPT permittivity and Born charges with their ground state (40 atoms, 9 k-points, further k-points of its own for the field's response, spin-polarised): 17 min on 32 vCPUs (AMD EPYC).", "PBEsol+U single point, 2 runs (40 atoms, spin-polarised): 71 s (16 k-points) and 1.9 min (80 k-points) on 4 vCPUs.", "PBEsol+U relaxation (40 atoms, 16 k-points, spin-polarised, 6 steps): 92 s on 4 vCPUs (Intel Xeon 6975P-C).", "PBEsol+U single point with band energies, 2 runs (40 atoms, 80 k-points, spin-polarised): 2.2 min (bands at 106 k-points) and 2.5 min (bands at 51 k-points) on 16 vCPUs.", "PBEsol+U DFPT Γ-point phonons, permittivity and Born charges with their ground state (40 atoms, 32 k-points, further k-points of its own for the field's response, spin-polarised): 11 min on 16 vCPUs (AMD EPYC).", "Together these used 82 vCPU-hours."]}}